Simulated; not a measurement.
{"formula": "MgPdIr2O6", "space_group": "Cmmm", "property": "a calculation that gave no result", "of": {"calculation": "magnetocrystalline anisotropy", "settings": {"functional": "r2SCAN", "self-consistent": false}}, "method": {"name": "magnetocrystalline anisotropy, for the crystal as relaxed in r²SCAN", "program": "dft"}, "notes": ["The remaining notes are on the crystal's structure and ground state.", "Without a U, r²SCAN can turn an insulating oxide or halide with moments into a metal.", "The magnetic orders were compared without spin–orbit coupling, which is strong on Ir, and can change which is lowest.", "r²SCAN can give a metal moments that are too large, or that the real one lacks, and can choose the wrong order."], "caution": "The crystal's structure or ground state is in some doubt; see the notes after the results.", "structure": {"cell": {"a": 7.082, "b": 9.921, "c": 3.177}, "sites": [["Mg", "2a", 0, 0, 0], ["Pd", "2b", 0.5, 0, 0], ["Ir", "4f", 0.25, 0.25, 0.5], ["O", "4j", 0, 0.1515, 0.5], ["O", "8p", 0.2057, 0.3674, 0]], "relaxed_in": "r²SCAN", "starting_structure": "a calculated one from the Open Quantum Materials Database"}, "ground_state": {"method": "r²SCAN", "program": "dft", "energy_above_hull_meV_per_atom": 91, "magnetic_order": "ferromagnetic"}, "notes_on_the_results": {"notes": ["The anisotropy is not settled, since the spins' response to spin–orbit coupling could not be solved.", "The remaining notes are on the crystal's structure and ground state.", "Spin–orbit coupling takes the ground state's density of states at the Fermi level from 0.41 to 0.57 per eV per atom. So large a change may come from a sharp peak, and is then unreliable.", "Spin–orbit coupling takes the ground state's largest spin moment from 0.42 to 0.29 μB."]}, "run_times": {"this_calculation": ["r²SCAN single point with force-theorem magnetic anisotropy, stopped by an error (10 atoms, 432 k-points, spin-polarised): 34 s on 16 vCPUs (AMD EPYC)."]}}